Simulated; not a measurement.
{"fragment": "HCHO", "formula": "CH2O", "face": "NbSi₂(10-12)", "about": "Part of a network of reactions for the thermal atomic layer deposition of NbSi2 on itself. The slab was cut from the crystal at rev-vdW-DF2's lattice (a = 4.810, c = 6.607 Å), and is 7.6 Å thick, with its lowest 52% of atoms held and Si outermost. In rev-vdW-DF2 it had the lowest surface energy, by only 1 to 3%, of 24 endings of 6 low-index faces that aren't polar, each in its smallest cell, at chemical potentials midway between those of the film's equilibria with its two neighbouring solids. In rev-vdW-DF2's tests of this slab with Cl, CO and an adatom, a finer k-mesh than the energies' moved an energy of adsorption by up to 0.006 eV (0.5%), a wider cell (where the site was the same) by 0.01 eV (1.0%), and more held layers by 0.03 eV (2.5%), where the percentages are of those energies' mean size.", "method": "Plane-wave PAW DFT. rev-vdW-DF2 made the structures and vibrations, from starts that learned potentials proposed, and r²SCAN+rVV10, optB88-vdW and RPBE are single points on those structures. optB88-vdW is close kin to rev-vdW-DF2, so their agreement shows little, and RPBE has no dispersion, so it binds large fragments too weakly. A star marks what is adsorbed. Each fragment is alone in its cell on a clean face, where a film that grows is crowded and rough. Energies are electronic, with no zero-point energy unless they say so. The slab is Nb27Si60, with its lowest 45 atoms held, in a cell of 1.53 nm² by 22.5 Å, with a dipole correction. Its k-mesh is 2×2 shifted for structures and 3×3 shifted for energies, which are extrapolated from a Gaussian smearing of 0.2 eV. Each energy had a search for lower electronic states. rev-vdW-DF2's also tested for a magnet, and the other methods have spin only where it found one. Free molecules and solids were relaxed in rev-vdW-DF2 too, in cells and meshes of their own, and each method has one cutoff for them and the slab. Atoms count as bonded within 1.22 times the sum of their covalent radii plus 0.1 Å, and hollows of different stacking aren't told apart. Wavenumbers are with the slab held still, so by the reduced mass the stretch of a bond to one of its atoms is too low, by up to about half where that atom is much the lighter.", "search": "The learned potential PET-MAD relaxed 40 starts, which were made by docking it at random sites. It then tried 16 changes to the lowest. Another learned potential relaxed 96 more starts. DFT relaxed 3 of the proposed structures.", "known_errors": ["Against 9 binding energies of H, O and small molecules on Ru, Rh and Ir, derived from measurements, the mean absolute error was 0.33 eV (29% of the mean size) in rev-vdW-DF2, 0.49 (43%) in r²SCAN+rVV10, 0.33 (29%) in optB88-vdW and 0.29 (25%) in RPBE. In rev-vdW-DF2, all of them were too strong. RPBE's error is mostly that of NH₃ and two alkanes, which it binds too weakly or not at all. In rev-vdW-DF2, 7 differences between them of over 0.2 eV (0.61 on average) were 25% off, and 100% had the right sign. So rev-vdW-DF2 missed our pass mark (0.2 eV and 25%, with differences under 50% off and 85% right in sign). Trends between faces are barely tested. No measured case had a halogen, a precursor or a large ligand, or was on Mo or a compound.", "A random 75 early fragments were searched again, about three times as hard and from another seed. In rev-vdW-DF2 that found a state over 0.1 eV lower (3% of a mean formation energy) in 6 of them, by at most 0.8 eV. The larger ones among them had had about 50 to 65 starts on PET-MAD, where later ones have 112."], "adsorption_energy_eV": {"reaction": "HCHO(g) → HCHO*", "rev-vdW-DF2": -1.91, "r²SCAN+rVV10": -2.11, "optB88-vdW": -1.98, "RPBE": -1.1, "range": "1.01 eV, 57% of their mean size (0.20 eV without RPBE)", "signs": "agree"}, "formation_energy_eV": {"reaction": "CH4(g) + H2O(g) → HCHO* + 2 H2(g)", "rev-vdW-DF2": 0.42, "r²SCAN+rVV10": 0.5, "optB88-vdW": 0.28, "RPBE": 1.27, "range": "0.99 eV, 160% of their mean size (0.22 eV without RPBE)", "signs": "agree"}, "desorption": {"about": "Whole, by detailed balance with an ideal gas, assuming that every collision sticks with no barrier, on 15 sites a nm². It may react sooner. The adsorbate's atoms vibrate harmonically on a rigid slab, with imaginary modes and those under 50 cm⁻¹ raised to that, which understates the entropy of what is loosely bound.", "°C": [200, 300, 400], "rev-vdW-DF2_zero_point_change_on_adsorbing_eV": 0.1, "free_energy_of_adsorption_at_10_Pa_eV": {"rev-vdW-DF2": [-0.57, -0.3, -0.04], "r²SCAN+rVV10": [-0.76, -0.5, -0.23], "optB88-vdW": [-0.64, -0.37, -0.11], "RPBE": [0.25, 0.51, 0.78]}, "log10_rate_constant_per_s": {"rev-vdW-DF2": [-1.9, 1.5, 3.8], "r²SCAN+rVV10": [-4.0, -0.2, 2.3], "optB88-vdW": [-2.6, 0.9, 3.3], "RPBE": [6.8, 8.7, 9.9], "range": [10.8, 8.9, 7.6], "range_without_RPBE": [2.1, 1.7, 1.5]}}, "in_rev-vdW-DF2": {"bonded": "C to 1 Si; O to 2 Nb", "bonds_to_the_slab_Å": {"C1–Si(s)": [1.95], "O4–Nb(s)": [2.1, 2.2]}, "own_bonds_Å": {"C1–H2": 1.1, "C1–H3": 1.1, "C1–O4": 1.43}, "bader_charge_e": -1.18, "bader_charges_e": {"C1": -0.11, "H2": 0.04, "H3": 0.04, "O4": -1.14}, "work_function_eV": {"clean": 4.98, "with_it": 4.72}, "d_band_centre_of_the_bonded_atoms_when_clean_eV": 0.6, "largest_move_of_a_slab_atom_Å": 1.38, "wavenumbers_cm-1": "182 238 305 356 512 733 923 1162 1180 1402 2908 2975", "poses_and_their_eV_above_it_on_the_structures_mesh": [["C to 1 Si; O to 2 Nb", 0.0], ["C to 1 Si; O to 1 Nb and 1 Si", 0.19], ["C to 1 Si; O to 1 Nb and 1 Si", 0.35]], "structure_Å": "C1 0.00 0.00 1.06; H2 0.72 -0.65 1.58; H3 -0.48 0.69 1.77; O4 0.66 0.75 0.03; Si(s) -1.27 -1.00 -0.03; Nb(s) -0.61 1.62 -1.54; Nb(s) 2.37 0.48 -1.15"}, "notes_on_the_results": {"doubts": ["It moves an atom of the slab by 1.38 Å, so it doesn't simply lie on the face as that was cut."]}, "run_times": ["a search for a fragment's poses with the learned potential PET-MAD (91 atoms): 267 s on 16 vCPUs (Intel Xeon).", "relaxations with a learned potential, and not DFT (91 atoms): 15 s on one shared H100.", "rev-vdW-DF2 relaxation of a slab, 4 runs (87 to 91 atoms): 33 to 424 s each on 16 vCPUs (AMD EPYC, Intel Xeon).", "rev-vdW-DF2 single point on a slab, with a search for lower electronic states, 3 runs (87 to 91 atoms): 16 to 714 s each on 16 vCPUs (AMD EPYC, Intel Xeon).", "r²SCAN+rVV10 single point on a slab, with a search for lower electronic states, 2 runs (87 to 91 atoms): 126 to 431 s each on 16 vCPUs (AMD EPYC, Intel Xeon).", "optB88-vdW single point on a slab, with a search for lower electronic states, 2 runs (87 to 91 atoms): 36 to 44 s each on 16 vCPUs (AMD EPYC).", "RPBE single point on a slab, with a search for lower electronic states, 2 runs (87 to 91 atoms): 31 to 34 s each on 16 vCPUs (AMD EPYC).", "rev-vdW-DF2 force constants of an adsorbate by finite differences in the DFT code (91 atoms): 285 s on 16 vCPUs (AMD EPYC)."]}